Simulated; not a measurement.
{"formula": "MgTi2FeIr2Al2", "space_group": "P-4m2", "property": "magnetic ground state among collinear orders", "method": {"name": "r²SCAN", "program": "dft", "known_error": "On metals of V to Ni other than oxides and halides in our tests, it told rightly whether a magnet has a net moment or is an antiferromagnet in 82 of 96, made strong magnets' net moments 14% too large on average, and gave moments to 13 of 22 that have no magnetic order. Its competing phases and elements may have used any of our builds. Put on one zero, their energies agreed within 0.13 meV per atom in nine of ten, but about one magnetic run in fifty ended in another state."}, "notes": ["The moments are spins alone, and a site's is that within a sphere whose radius is about 0.4 of its atom's shortest bond.", "A label such as Ir1 counts that element's sites, in the structure's order.", "The values with spin–orbit coupling rest on a further run, with no atom moved and the spins started along c. All the others leave it out.", "r²SCAN puts the magnetic metals Cr, Fe and Co too low in energy beside many of their compounds, so one that has been made can seem unstable, most of all where that element is among its competing phases.", "Plain r²SCAN's moments in the antiferromagnetic metals that we tested were about right where the measured ones are large, but 1 to 2 μB too high where those are about 2 μB or less. Plain r²SCAN also gives moments, small or large, to many metals that have no magnetic order."], "caution": "Some of these results are doubtful; see the notes after them.", "structure": {"cell": {"a": 4.316, "c": 6.178}, "sites": [["Mg", "1a", 0, 0, 0], ["Ti", "2g", 0, 0.5, 0.2642], ["Fe", "1c", 0.5, 0.5, 0.5], ["Ir", "1b", 0.5, 0.5, 0], ["Ir", "1d", 0, 0, 0.5], ["Al", "2g", 0, 0.5, 0.7382]], "relaxed_in": "r²SCAN", "starting_structure": "a calculated one from the Open Quantum Materials Database"}, "values": {"magnetic_order": "antiferromagnetic", "kind_of_order_is_decided_in_this_method": true, "net_moment_μB_per_formula_unit": 0.0, "site_moments_μB": {"Fe": [2.23, -2.23], "Ir1": [0.1, -0.1]}, "with_spin_orbit": {"sizes_of_spin_moments_μB": {"Fe": 2.22}}, "without_it_on_the_same_k_points": {"sizes_of_spin_moments_μB": {"Fe": 2.21}}, "list_of_orders": [{"order": "the ground state's order (spins opposed in all of the Fe–Fe pairs at 4.30 Å and none at 6.19 Å)", "energy_meV_per_magnetic_atom": -58}, {"order": "spins opposed in all of the Fe–Fe pairs at 4.30 Å and all at 6.19 Å", "energy_meV_per_magnetic_atom": -11.7}, {"order": "parallel spins (1.8 μB on Fe)", "energy_meV_per_magnetic_atom": 0}, {"order": "spins opposed in none of the Fe–Fe pairs at 4.30 Å and all at 6.19 Å (1.8 μB on Fe)", "energy_meV_per_magnetic_atom": 9.4}]}, "ground_state": {"method": "r²SCAN", "program": "dft", "energy_above_hull_meV_per_atom": 51}, "notes_on_the_results": {"notes": ["By their coarse meshes of k-points, the list's energies can be several meV off.", "Spins are opposed in all of the Fe–Fe pairs at 4.32 Å and in none at 6.10 Å. The spins form alternating (110) layers, 3.1 Å apart.", "This is the lowest state found from 11 collinear starts. The list's distances and energies, per Fe, are from rougher runs with fewer k-points, on the structure relaxed from parallel spins. With the two compared states relaxed and with the full k-points, this state lies 59 meV per Fe below parallel spins. The list leaves out further states, from +34 up."]}}